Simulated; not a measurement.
{"formula": "V3WCr2", "space_group": "P4/mmm", "property": "relaxed structure and formation energy", "method": {"name": "r²SCAN", "program": "dft", "known_error": "On magnetic metals in our tests, it missed measured formation enthalpies by 0.08 eV per atom and volumes by 2% on average. Its competing phases and elements may have used any of our builds. Put on one zero, their energies agreed within 0.13 meV per atom in nine of ten, but about one magnetic run in fifty ended in another state."}, "notes": ["A learned potential took the relaxation's first steps, and DFT finished it. No distortion of lower symmetry was looked for, except any that an order of spins or orbitals brings, so the crystal may be unstable against one.", "The values with spin–orbit coupling rest on a further run, with no atom moved and the spins started along c. All the others leave it out.", "The hull is built from a list of measured and predicted phases of these elements, in the same method. Most of those were relaxed by a learned potential and then loosely by DFT, which in a few left the potential's cell as it was.", "In our tests the cohesive energies of 22 transition metals missed by 0.4 eV per atom on average, and a compound carries its elements' errors in proportion.", "The states at the Fermi level are averaged over about 0.1 eV.", "A label such as V1 counts that element's sites, in the structure's order.", "The formation energy is relative to bcc V, bcc W and antiferromagnetic bcc Cr.", "Our list of phases has no other structure of this formula, so none was compared.", "r²SCAN puts the magnetic metals Cr, Fe and Co too low in energy beside many of their compounds, so one that has been made can seem unstable, most of all where that element is among its competing phases. In our tests, the formation energies of CoSb, Co₂P, Zr₂Co, HfCo₂, FeGe, FeSi and Cr₃Si lay about 0.1 to 0.2 eV per atom above measured ones, but those of Pt's alloys with Cr or Fe (CrPt₃, FePt, FePt₃ and Fe₃Pt) lay about as far below.", "r²SCAN can give a metal moments that are too large, or that the real one lacks, and can choose the wrong order."], "values": {"formation_energy_eV_per_atom": 0.01, "energy_above_hull_meV_per_atom": 42, "cohesive_energy_eV_per_atom": 4.82, "band_gap_eV": 0.0, "states_at_fermi_level_per_eV_per_atom": 0.82, "unenhanced_sommerfeld_coefficient_mJ_per_K2_per_mol_of_atoms": 1.94, "density_g_per_cm3": 9.14, "volume_Å3_per_atom": 13.34, "magnetic_order": "antiferromagnetic", "kind_of_order_is_decided_in_this_method": true, "net_moment_μB_per_formula_unit": 0.0, "formation_energy_with_spin_orbit_eV_per_atom": 0.012, "band_gap_with_spin_orbit_eV": 0.0, "states_at_fermi_level_with_spin_orbit_per_eV_per_atom": 0.84, "dimensions_of_bonding": 3, "is_polar": false, "nearest_neighbours_Å": {"V–Cr": 2.56, "V–W": 2.64}, "neighbours": {"V1": "8 Cr at 2.57 Å and 6 V (2 at 2.90 and 4 at 2.99 Å)", "V2": "4 Cr at 2.56 Å, 4 W at 2.64 Å and 6 V (1 at 2.90, 4 at 2.99 and 1 at 3.15 Å)", "W": "8 V at 2.64 Å, 4 W at 2.99 Å and 2 Cr at 3.02 Å", "Cr": "8 V (4 at 2.56 and 4 at 2.57 Å), 5 Cr (1 at 2.92 and 4 at 2.99 Å) and 1 W at 3.02 Å"}, "lowest_mixture_of_other_formulas": [{"formula": "V2W", "space_group": "P-3m1", "share_of_atoms": 0.429, "formation_energy_eV_per_atom": -0.06, "structure_is_from": "Alexandria"}, {"formula": "Cr", "share_of_atoms": 0.333}, {"formula": "V9W", "space_group": "P2_1/m", "share_of_atoms": 0.238, "formation_energy_eV_per_atom": -0.027, "structure_is_by_analogy": true}], "energy_above_that_mixture_meV_per_atom": 42}, "structure": {"cell": {"a": 2.988, "c": 8.959}, "sites": [["V", "1a", 0, 0, 0], ["V", "2g", 0, 0, 0.3239], ["W", "1d", 0.5, 0.5, 0.5], ["Cr", "2h", 0.5, 0.5, 0.163]], "relaxed_in": "r²SCAN", "before_relaxation": {"source": "a calculated one from the Alexandria database", "space_group": "P4/mmm", "cell": {"a": 2.976, "c": 8.945}, "sites": [["V", "1a", 0, 0, 0], ["V", "2g", 0, 0, 0.3208], ["W", "1d", 0.5, 0.5, 0.5], ["Cr", "2h", 0.5, 0.5, 0.1621]]}}, "run_times": {"relaxation_and_ground_state": ["The learned potential PET-OMat, first guess at the structure, which DFT may not use (6 atoms): 9 s on 4 vCPUs (AMD EPYC).", "r²SCAN single point, 13 runs (spin-polarised): from 8 s (6 atoms, 128 k-points) to 80 s (12 atoms, 200 k-points, light settings) on 4 vCPUs (AMD EPYC), summing to 14 min.", "r²SCAN single point, 4 runs (12 atoms, spin-polarised, light settings): from 35 s (200 k-points) to 39 s (216 k-points) on 16 vCPUs (AMD EPYC), summing to 2.5 min.", "r²SCAN relaxation, 6 runs (spin-polarised): from 9 s (6 atoms, 392 k-points, 7 steps) to 26 s (12 atoms, 576 k-points, 7 steps) on 16 vCPUs (AMD EPYC), summing to 83 s.", "r²SCAN single point, 24 runs: from 6 s (6 atoms, 392 k-points, light settings) to 64 s (12 atoms, 216 k-points, spin-polarised, light settings) on 4 vCPUs (AMD EPYC), summing to 6.6 min.", "r²SCAN single point (12 atoms, 576 k-points, spin-polarised): 11 s on 16 vCPUs (AMD EPYC).", "r²SCAN single point with band energies (12 atoms, 576 k-points, bands at 155 k-points, spin-polarised): 25 s on 16 vCPUs (AMD EPYC).", "r²SCAN single point with density of states (12 atoms, 162 k-points, 1,296-point k-mesh for the density of states, spin-polarised): 13 s on 16 vCPUs (Intel Xeon).", "r²SCAN+SOC single point with density of states (12 atoms, 162 k-points, 1,296-point k-mesh for the density of states): 52 s on 16 vCPUs (AMD EPYC).", "Together these used 2.8 vCPU-hours."]}}